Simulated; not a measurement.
{"formula": "La3Ag2Al9", "space_group": "Immm", "property": "relaxed structure and formation energy", "method": {"name": "r²SCAN", "program": "dft", "known_error": "On alloys and other crystals with few anions or none in our tests, it missed measured formation enthalpies by 0.05 eV per atom and volumes by 1.5% on average. Its competing phases and elements may have used any of our builds. Put on one zero, their energies agreed within 0.13 meV per atom in nine of ten, but about one magnetic run in fifty ended in another state."}, "notes": ["A learned potential took the relaxation's first steps, and DFT finished it. No distortion of lower symmetry was looked for, except any that an order of spins or orbitals brings, so the crystal may be unstable against one.", "The hull is built from a list of measured and predicted phases of these elements, in the same method. Most of those were relaxed by a learned potential and then loosely by DFT, which in a few left the potential's cell as it was.", "In our tests the cohesive energies of 22 transition metals missed by 0.4 eV per atom on average, and a compound carries its elements' errors in proportion.", "The states at the Fermi level are averaged over about 0.1 eV.", "A label such as La1 counts that element's sites, in the structure's order.", "The formation energy is relative to double hcp La, fcc Ag and fcc Al.", "Our list of phases has no other structure of this formula, so none was compared."], "structure": {"cell": {"a": 4.471, "b": 10.207, "c": 12.949}, "sites": [["La", "2a", 0, 0, 0], ["La", "4i", 0, 0, 0.3132], ["Ag", "4h", 0, 0.2193, 0.5], ["Al", "2d", 0.5, 0, 0.5], ["Al", "8l", 0, 0.276, 0.1298], ["Al", "8l", 0, 0.3679, 0.3344]], "relaxed_in": "r²SCAN", "before_relaxation": {"source": "a calculated one from the Alexandria database", "space_group": "Immm", "cell": {"a": 4.48, "b": 10.203, "c": 13.012}, "sites": [["La", "2a", 0, 0, 0], ["La", "4i", 0, 0, 0.3123], ["Ag", "4h", 0, 0.2178, 0.5], ["Al", "2d", 0.5, 0, 0.5], ["Al", "8l", 0, 0.2758, 0.1319], ["Al", "8l", 0, 0.3683, 0.3345]]}}, "values": {"formation_energy_eV_per_atom": -0.418, "energy_above_hull_meV_per_atom": 54, "cohesive_energy_eV_per_atom": 3.98, "band_gap_eV": 0.0, "states_at_fermi_level_per_eV_per_atom": 0.41, "unenhanced_sommerfeld_coefficient_mJ_per_K2_per_mol_of_atoms": 0.96, "density_g_per_cm3": 4.92, "volume_Å3_per_atom": 21.1, "magnetic_order": "none", "dimensions_of_bonding": 3, "is_polar": false, "nearest_neighbours_Å": {"Ag–Al": 2.63, "Al–Al": 2.7, "La–Al": 3.24}, "neighbours": {"La1": "12 Al (4 at 3.28 and 8 at 3.38 Å) and 4 Ag at 3.63 Å", "La2": "14 Al at 3.24 to 3.77 Å and 2 Ag at 3.30 Å", "Ag": "8 Al (2 at 2.63, 4 at 2.80 and 2 at 3.16 Å) and 4 La (2 at 3.30 and 2 at 3.63 Å)", "Al1": "4 Al at 2.84 Å, 4 Ag at 3.16 Å and 4 La at 3.29 Å [distorted cuboctahedron]", "Al2": "4 Al (2 at 2.71, 1 at 2.81 and 1 at 2.84 Å), 2 Ag at 2.80 Å and 4 La (3 at 3.28 and 1 at 3.68 Å) [1 more Al at 3.36 Å]", "Al3": "1 Ag at 2.63 Å, 4 Al (1 at 2.70, 2 at 2.71 and 1 at 2.81 Å) and 4 La (2 at 3.24 and 2 at 3.38 Å)"}, "lowest_mixture_of_other_formulas": [{"formula": "LaAgAl3", "space_group": "Cmcm", "share_of_atoms": 0.714, "formation_energy_eV_per_atom": -0.469, "structure_is_from": "Alexandria"}, {"formula": "LaAl3", "space_group": "P6_3/mmc", "share_of_atoms": 0.286, "formation_energy_eV_per_atom": -0.481, "structure_is_from": "the Materials Project"}], "energy_above_that_mixture_meV_per_atom": 54}, "notes_on_the_results": {"notes": ["No lower state came from starting with parallel or opposed spins."]}, "run_times": {"relaxation_and_ground_state": ["The learned potential PET-MAD, first guess at the structure, which DFT may not use (14 atoms): 15 s on 4 vCPUs (AMD EPYC).", "r²SCAN single point, 4 runs (14 atoms): from 11 s (135 k-points, light settings) to 19 s (45 k-points, spin-polarised) on 4 vCPUs (AMD EPYC), summing to 53 s.", "r²SCAN single point, 10 runs: from 5 s (14 atoms, 135 k-points, spin-polarised, light settings) to 22 s (28 atoms, 72 k-points, spin-polarised, light settings) on 16 vCPUs (AMD EPYC), summing to 2.2 min.", "r²SCAN relaxation (14 atoms, 135 k-points, 6 steps): 10 s on 16 vCPUs (AMD EPYC).", "r²SCAN single point with band energies (14 atoms, 160 k-points, bands at 148 k-points): 13 s on 16 vCPUs (AMD EPYC).", "Together these used 46 vCPU-minutes."]}}